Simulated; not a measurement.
{"formula": "TlIO3", "space_group": "R3m", "property": "lattice thermal conductivity", "of": {"temperature_K": 600}, "method": {"name": "the phonons' Boltzmann equation by relaxation times, with three-phonon and isotope scattering, and wave-like tunnelling between branches, on forces from r²SCAN", "program": "The DFT code and phono3py 4.13, with our own scripts for the force constants", "known_error": "In our tests near 300 K, some in PBEsol, crystals that were too anharmonic for this method or had imaginary modes came out at 0.3 to 4 times the measured value."}, "notes": ["The crystal is taken as perfectly ordered, and any mixing of its elements on one kind of site, as in a solid solution, would usually lower the conductivity, and greatly if their masses differ widely.", "Wavevectors q are in the reciprocal axes of the conventional cell.", "The vibrations are calculated without spin–orbit coupling, which can shift them with such heavy atoms.", "The remaining notes are on the crystal's structure and ground state.", "The gap in r²SCAN is typically 20 to 30% too narrow, by our tests.", "With spin–orbit coupling a gap in r²SCAN is usually too narrow, so it needn't be nearer the real one than the gap without."], "caution": "Some of these results are doubtful; see the notes after them.", "values": {"conductivity_W_per_m_K": null}, "structure": {"cell": {"a": 6.311, "c": 8.069}, "sites": [["Tl", "3a", 0, 0, 0], ["I", "3a", 0, 0, 0.4894], ["O", "9b", 0.186, 0.814, 0.2609]], "relaxed_in": "r²SCAN", "starting_structure": "a calculated one from the Materials Project"}, "ground_state": {"method": "r²SCAN", "program": "dft", "energy_above_hull_meV_per_atom": 0, "magnetic_order": "none"}, "notes_on_the_results": {"notes": ["The conductivity isn't settled, since the fitted force constants give imaginary phonons, among them one of 11i cm⁻¹ at q = (1/12, 5/6, 1/2) (in the Brillouin zone of R3m), moving the atoms mostly perpendicular to c, with 81% of its kinetic energy on O and 19% on Tl, so the crystal may be unstable at 0 K in this method, though the error from the fit or the k-points can be as large in a soft mode.", "With the imaginary modes simply left out, phono3py gives 0.48 W/(m K) at 600 K, as a mean over directions, with principal values from 0.36 to 0.54. That is by relaxation times and tunnelling, and without four-phonon scattering. It may be far off, and counts as no value. In our test in DFT, five real crystals with modes of up to 110i cm⁻¹ came out at 0.3 to 1.9 times their measured conductivities.", "A separate calculation of its harmonic spectrum, by frozen waves, found no imaginary mode at its own wavevectors."]}, "run_times": {"this_property": ["Drawing of randomly displaced supercells: 2 s on 4 vCPUs (AMD EPYC).", "r²SCAN single point, 168 runs: from 7 s (20 atoms, 2×2×2 k-mesh) to 24 s (30 atoms, 12 k-points) on 4 vCPUs (AMD EPYC), summing to 37 min.", "r²SCAN single point, 2 runs (30 atoms, 18 k-points): 11 to 12 s each on 16 vCPUs (AMD EPYC).", "r²SCAN DFPT permittivity and Born charges with their ground state (5 atoms, 108 k-points, further k-points of its own for the field's response): 15 s on 4 vCPUs (AMD EPYC).", "phono3py, harmonic phonons, after a fit of force constants to given forces (5 atoms, 2,541 q-points): 12 s on 16 vCPUs (AMD EPYC).", "phono3py, phonon Boltzmann transport by relaxation times with three-phonon scattering, after a fit of force constants to given forces (5 atoms, 2,541 q-points): 1.8 min on 16 vCPUs (AMD EPYC).", "Together these used 3.2 vCPU-hours."]}}